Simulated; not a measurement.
{"formula": "AlO(OH)", "space_group": "Pnma", "property": "lattice thermal conductivity", "of": {"temperature_K": 300}, "method": {"name": "the phonons' Boltzmann equation with three-phonon, four-phonon and isotope scattering, and wave-like tunnelling between branches, on forces from r²SCAN", "program": "The DFT code, phono3py 4.13 and FourPhonon 1.3, with our own scripts for the force constants", "known_error": "In our test of r²SCAN near 300 K on 44 crystals that are bonded in three dimensions, it lay typically 13% above single crystals' measured values and 50% above polycrystals', and one in ten was off by a factor of 2. None of those was a metal or a magnet, or held hydrogen."}, "notes": ["The conductivity is a mean over directions, for the perfect lattice as it is at 0 K, whether or not that survives to this temperature.", "The force constants were fitted to the forces in 86 randomly displaced supercells, with Born charges found by perturbation theory with r²SCAN.", "The strongest bonds set the cubic forces' share, which says little of a loosely held atom.", "The carriers' medians are weighted by the heat that each mode carries, and that of the free path needn't be the product of the other two. These medians follow whichever modes still carry the heat, so more scattering can raise them.", "The carriers' speed along a direction is only its part that way, and the figures that name no direction are of the mean.", "Branches are counted from the lowest at each wavevector.", "The phonons' mesh has 585 wavevectors, and a listed mode's share of the heat is that of all its equivalent wavevectors together. The modes nearest Γ also stand for the longer waves that the mesh misses, so their shares, and those of the lowest frequencies, depend on the mesh.", "Tunnelling between branches is in the conductivity, and is left out of the shares of the heat and of the medians.", "The grains' walls are taken to scatter every phonon. The values by axis within one grain include tunnelling.", "The crystal is taken as perfectly ordered, and any mixing of its elements on one kind of site, as in a solid solution, would usually lower the conductivity, and greatly if their masses differ widely.", "Hydrogen's zero-point motion is large, and its effect on the force constants is left out. In our test, r²SCAN gave LiH 1.5 times its measured conductivity, and NaH 3 times a pressed pellet's.", "An element's sites are numbered in the order in which the structure lists them.", "Wavevectors q are in the reciprocal axes of the conventional cell.", "The remaining notes are on the crystal's structure and ground state.", "The gap in r²SCAN is typically 20 to 30% too narrow, by our tests."], "values": {"conductivity_W_per_m_K": 29, "conductivity_by_axis_W_per_m_K": {"a": 21, "b": 44, "c": 22}, "isotopically_pure_conductivity_W_per_m_K": 29, "conductivity_in_100_nm_grains_W_per_m_K": 20, "conductivity_by_axis_within_one_100_nm_grain_W_per_m_K": {"a": 14, "b": 33, "c": 13}, "frequency_below_which_heat_is_carried_in_100_nm_grains_cm-1": {"50%": 224, "90%": 427}, "percent_of_heat_by_the_lowest_three_branches_in_100_nm_grains": 47, "lattice_thermal_diffusivity_mm2_per_s": 9.8, "isochoric_heat_capacity_MJ_per_m3_K": 2.95, "heat_carriers": {"median_free_path_nm": 28, "median_speed_km_per_s": 5.3, "median_lifetime_ps": 4.8, "percent_of_heat_capacity_that_carries_half_the_heat": 3.3}, "heat_carriers_along_the_best_direction": {"median_speed_km_per_s": 4.0, "median_lifetime_ps": 4.1, "percent_of_heat_capacity_that_carries_half_the_heat": 3.7}, "heat_carriers_along_the_worst_direction": {"median_speed_km_per_s": 3.8, "median_lifetime_ps": 5.8, "percent_of_heat_capacity_that_carries_half_the_heat": 1.1}, "frequency_below_which_heat_is_carried_cm-1": {"50%": 183, "90%": 397}, "percent_of_heat_by_frequency_cm-1": {"0 to 50": 7, "50 to 100": 18, "100 to 150": 15, "150 to 200": 15, "200 to 250": 14, "250 to 300": 11, "300 to 350": 7, "350 to 400": 5, "400 to 450": 3, "450 to 500": 2, "over 500": 5}, "percent_of_heat_by_branch": {"1": 22, "2": 18, "3": 19, "4": 8, "5": 9, "6": 3, "7 to 48": 22}, "modes_that_carry_the_most_heat": [{"branch": 1, "at": "q = (0, 0, 1/9)", "equivalent_wavevectors": 2, "frequency_cm-1": 46, "speed_km_per_s": 5.3, "lifetime_ps": 93, "percent_of_heat": 2.1}, {"branch": 3, "at": "q = (0, 0, 1/9)", "equivalent_wavevectors": 2, "frequency_cm-1": 73, "speed_km_per_s": 8.5, "lifetime_ps": 35, "percent_of_heat": 2.1}, {"branch": 1, "at": "q = (1/5, 0, 1/9)", "equivalent_wavevectors": 4, "frequency_cm-1": 63, "speed_km_per_s": 5.6, "lifetime_ps": 45, "percent_of_heat": 1.9}, {"branch": 1, "at": "q = (0, 1/13, 0)", "equivalent_wavevectors": 2, "frequency_cm-1": 49, "speed_km_per_s": 5.5, "lifetime_ps": 64, "percent_of_heat": 1.7}, {"branch": 3, "at": "q = (1/5, 1/13, 1/9)", "equivalent_wavevectors": 8, "frequency_cm-1": 134, "speed_km_per_s": 9.2, "lifetime_ps": 7.4, "percent_of_heat": 1.5}, {"branch": 3, "at": "q = (0, 1/13, 0)", "equivalent_wavevectors": 2, "frequency_cm-1": 97, "speed_km_per_s": 10, "lifetime_ps": 16, "percent_of_heat": 1.5}, {"branch": 3, "at": "q = (0, 1/13, 1/9)", "equivalent_wavevectors": 4, "frequency_cm-1": 115, "speed_km_per_s": 9.5, "lifetime_ps": 12, "percent_of_heat": 1.5}, {"branch": 1, "at": "q = (1/5, 1/13, 1/9)", "equivalent_wavevectors": 8, "frequency_cm-1": 81, "speed_km_per_s": 5.5, "lifetime_ps": 19, "percent_of_heat": 1.4}], "heat_capacity_weighted_anharmonic_linewidth_percent_of_frequency": 0.71, "cubic_forces_at_classical_thermal_displacements_percent_of_harmonic": 13, "four_phonon_percent_of_heat_carrying_phonons_scattering": 4, "tunnelling_percent_of_conductivity": 1}, "measured": ["Measured on AlHO2 (Pmn21): thermal conductivity 10.9 W/(m K) (polycrystal, 295 K, time-domain thermoreflectance)."], "structure": {"cell": {"a": 9.417, "b": 2.843, "c": 4.398}, "sites": [["Al", "4c", 0.1443, 0.25, 0.0466], ["O", "4c", 0.3014, 0.25, 0.7901], ["O", "4c", 0.4462, 0.25, 0.3035], ["H", "4c", 0.4114, 0.25, 0.0899]], "relaxed_in": "r²SCAN", "starting_structure": "a measured one from the Crystallography Open Database"}, "ground_state": {"method": "r²SCAN", "program": "dft", "energy_above_hull_meV_per_atom": 0, "magnetic_order": "none"}, "notes_on_the_results": {"notes": ["The conductivity would be 4% higher without four-phonon scattering, and 2% lower in the relaxation-time approximation.", "Our own correction for the longest sound waves, which phono3py's mesh samples poorly, gives 10% of the conductivity.", "By the fitted force constants, the lowest optical mode at Γ is 159 cm⁻¹, moving the atoms mostly along c, with 53% of its kinetic energy on O (43% on O1) and 46% on Al; and the lowest mode of the waves that double the cell, at q = (1/2, 0, 0), is 101 cm⁻¹, moving the atoms mostly along c, with 51% of its kinetic energy on O (30% on O1 and 21% on O2) and 47% on Al. A mode can be low because its atoms are heavy, so these shares needn't show which atom is held most loosely.", "A separate calculation of its harmonic spectrum, by frozen waves, found no imaginary mode at its own wavevectors."]}, "run_times": {"this_property": ["Drawing of randomly displaced supercells: 2 s on 4 vCPUs (AMD EPYC).", "r²SCAN single point, 72 runs: from 6 s (80 atoms, 2×2×2 k-mesh) to 10 s (64 atoms, 12 k-points) on 16 vCPUs (AMD EPYC), summing to 8.8 min.", "r²SCAN single point, 18 runs: from 10 s to 17 s (both of those: 48 atoms, 12 k-points) on 4 vCPUs (AMD EPYC), summing to 3.5 min.", "r²SCAN DFPT permittivity and Born charges with their ground state (16 atoms, 80 k-points, further k-points of its own for the field's response): 10 s on 16 vCPUs (AMD EPYC).", "phono3py and FourPhonon, phonon Boltzmann transport with three-phonon scattering and randomly sampled four-phonon processes, after a fit of force constants to given forces (16 atoms, 585 three-phonon q-points): 6.0 min on 16 vCPUs (AMD EPYC).", "Together these used 4.2 vCPU-hours."]}}